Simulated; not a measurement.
{"formula": "Sr2LaBiO6", "space_group": "R-3", "property": "electric field gradients and quadrupole couplings", "method": {"name": "r²SCAN", "program": "dft", "known_error": "In our tests on 74 crystals, 83 quadrupole couplings of various elements lay typically 10% from the measured ones, and within 25% four times in five, though small ones can be far off."}, "notes": ["The gradients are for atoms at rest. Vzz is the tensor's principal value of largest size. A coupling is the size of eQVzz/h, for the isotope's tabulated quadrupole moment Q (Stone, IAEA, INDC(NDS)-0833, 2021, and for Bi arXiv:2503.19488). The gradients are calculated with harder PAW data than usual, which can change the gradients at elements other than Bi by about a tenth.", "Spin–orbit coupling is left out, which can move the gradients at and beside Bi. In our tests it moved some heavy elements' by next to nothing, and Bi's in Bi₂Se₃ by over half.", "The remaining notes are on the crystal's structure and ground state.", "The gap in r²SCAN is typically 20 to 30% too narrow, by our tests."], "caution": "The crystal's structure or ground state is in some doubt; see the notes after the results.", "values": {"sites": {"Sr": {"Vzz_1e21_V_per_m2": 7.55, "asymmetry": 0.0, "isotope": "87Sr", "quadrupole_coupling_size_MHz": 55.7, "highest_NQR_line_MHz": 9.28}, "La": {"Vzz_1e21_V_per_m2": 11.4, "asymmetry": 0.0, "isotope": "139La", "quadrupole_coupling_size_MHz": 56.8, "highest_NQR_line_MHz": 12.2}, "Bi": {"Vzz_1e21_V_per_m2": -3.71, "asymmetry": 0.0, "Vzz_axis": "along c", "isotope": "209Bi", "quadrupole_coupling_size_MHz": 37.9, "highest_NQR_line_MHz": 6.31}, "O": {"Vzz_1e21_V_per_m2": 8.08, "asymmetry": 0.29, "isotope": "17O", "quadrupole_coupling_size_MHz": 5.0, "highest_NQR_line_MHz": 1.48}}}, "structure": {"cell": {"a": 6.171, "c": 14.701}, "sites": [["Sr", "6c", 0, 0, 0.2668], ["La", "3a", 0, 0, 0], ["Bi", "3b", 0, 0, 0.5], ["O", "18f", 0.0339, 0.4204, 0.251]], "relaxed_in": "r²SCAN", "starting_structure": "a calculated one from the Open Quantum Materials Database"}, "ground_state": {"method": "r²SCAN", "program": "dft", "energy_above_hull_meV_per_atom": 20, "magnetic_order": "none"}, "notes_on_the_results": {"notes": ["By Löwdin's projections, Bi's p orbital along the axis of Vzz holds 0.58 electrons, and the two across it 0.57 each on average. These counts move charge from anions to cations, so they compare only between sites with like neighbours, and to about 0.03 electron. In our tests an imbalance of under 0.2 electron followed the gradient poorly.", "The remaining notes are on the crystal's structure and ground state.", "The crystal lies 20 meV per atom above another structure of this formula, one from the Materials Project in space group P2_1/c."]}, "run_times": {"this_property": ["r²SCAN single point with electric field gradients (10 atoms, 6×6×6 k-mesh, 800 eV cutoff): 19 s on 4 vCPUs (AMD EPYC).", "r²SCAN single point (10 atoms, 6×6×6 k-mesh): 11 s on 4 vCPUs (AMD EPYC).", "Together these used 2.0 vCPU-minutes."]}}